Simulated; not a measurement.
{"material": "amorphous SiO₂/largely crystalline HfO₂ with an oxide layer of 75% Dy and 25% Cs", "family": "dipole layers between amorphous silica and largely crystalline hafnia", "design": {"dopant": "Dy", "codopant": "Cs", "share": 25}, "added_cations_1e14_per_cm2": {"Cs": 1.81, "Dy": 5.44}, "method": "Learned potentials made this structure. NEP89 quenched the two films, and PET-MAD relaxed them, and then, with every mass set to 25 u, melted the middle of the stack at 5000 K, held it at 3200 K for 4.5 ps, cooled it to 1400 K in 9 ps and then to 100 K, and relaxed it. r²SCAN in our DFT code at 500 eV (PAW, Γ point, dipole correction) then relaxed it for up to 12 steps, towards 0.12 eV/Å. Atoms tagged 0 stayed where the potentials put them, and those tagged 2 moved as one body. The undoped stacks' and crystalline oxides' values were calculated beforehand in our DFT code, with the same PAW files. A threshold shift is the vacuum step of a blank, which is the same stack with a layer of HfO₂, less this stack's. The learned potential is poor for open 4f shells, so it melted Y in place of Dy, and only the DFT relaxation tells the two apart. There Dy is trivalent, with its 4f electrons held in the core, so their levels are left out of the gap.", "check_against_measurements": "This method missed its check: for six elements, differences between mean shifts were 0.32 V off, where 0.25 was allowed and predicting no change gives 0.44. That supports a large change's direction, and not its size. The other quantities are unchecked. No measured shift was compared for Cs. Measured with Dy alone, in other stacks: about −0.25 V from a 1 nm cap, of which an unknown share reached the interface (Van Elshocht et al., Journal of Vacuum Science and Technology B 27, 209, 2009).", "limits": "There is no silicon channel, gate metal or fixed charge, and the layer was put at the interface by hand. The potentials have no explicit long-range electrostatics. PET-MAD's energies favour large dipoles more than r²SCAN's do, so it probably exaggerates differences between layers. The slab's free faces can set its gap. The melt's height is fixed by an assumed volume for each oxide, which the added thickness mostly repeats.", "note": "This is one small glass. Its step scatters from glass to glass by 0.6 to 1.2 V, depending on the layer, so only the mean of many is a prediction. A state's shares are as our DFT code divides it among the atoms, and another division would give other shares.", "caution": "Some of these results are doubtful; see the notes after them.", "zero_of_the_shifts": "The blank only adds HfO₂ to HfO₂, which should shift nothing, yet its vacuum step lies 0.26 ± 0.05 V from that of the stack with no layer, for an unknown cause. So the zero of these shifts is unsure by about that much, and those from the blank were mostly more negative than the measured ones.", "threshold_shift_of_all_cells_V": {"mean": -0.76, "standard_error": 0.079, "cells": 125, "mean_from_the_stack_with_no_layer": -0.489}, "r2SCAN": {"vacuum_step_hafnia_less_silica_eV": -1.05, "slab_gap_eV": 3.909, "highest_filled_state_shares": {"O": 0.94, "Si": 0.0, "Hf": 0.04, "Cs": 0.0, "Dy": 0.02}, "lowest_empty_state_shares": {"O": 0.4, "Si": 0.0, "Hf": 0.6, "Cs": 0.0, "Dy": 0.0}, "threshold_shift_V": -0.577, "largest_force_left_eV_per_angstrom": 0.076, "dopants": {"Cs": {"effective_coordination_number": 5.33, "oxygen_bond_angstrom": 3.085, "share_of_its_oxygens_on_Si": 0.77, "share_of_its_oxygens_on_Hf": 0.46}, "Dy": {"effective_coordination_number": 5.49, "oxygen_bond_angstrom": 2.256, "share_of_its_oxygens_on_Si": 0.31, "share_of_its_oxygens_on_Hf": 0.73}}, "Si_O_Si_bridges": 44, "oxygens_on_one_Si": 8, "O_O_bonds": 0}, "structure_from_the_learned_potentials": {"cell_angstrom": [10.5, 10.5, 30.0], "elements": "O O O Si O Si Si Si O O O O O O Si O Si Si O O O O O O Si O Si O O Si Si Si O Si O O O Si Si O O O O O O O O Si O O O Si O Si O O O O O O Si O Si O Si O Si O Si O Si O O O O O O O Hf O O O O O O Hf Hf Hf O Hf O Hf O O Hf O O O O O O O O O O Hf O O Hf O O O O Hf O Hf Hf O O O O Hf O Hf O O Hf O O O Hf Hf O O Hf Hf Hf Hf O Hf Hf O O Hf Cs Dy O O Dy O O Dy Dy O O Dy O O O Cs Dy O", "tags": "101000111111111001111000110001010101111100111011101011100000001001110000112112112122122211111222121211211222112211112222212112211111212222212221111111111111111111", "positions_angstrom": [[5.391, 1.5, 14.874], [4.009, 0.845, 6.049], [4.43, 3.679, 10.404], [4.506, 9.771, 6.164], [3.148, 3.468, 6.516], [2.521, 4.906, 7.112], [3.474, 4.945, 10.069], [9.107, 2.97, 9.535], [5.38, 10.123, 12.871], [6.381, 7.644, 11.598], [1.556, 3.163, 12.648], [10.478, 6.277, 12.786], [6.577, 2.876, 12.866], [5.505, 6.432, 19.493], [2.403, 2.314, 13.8], [4.399, 2.02, 8.409], [7.486, 9.611, 6.355], [3.964, 2.19, 9.965], [8.392, 5.739, 14.428], [4.562, 1.031, 10.852], [8.904, 8.328, 12.524], [7.993, 0.663, 6.214], [10.472, 0.589, 6.598], [8.596, 8.468, 5.941], [5.054, 10.084, 11.27], [4.127, 8.735, 11.029], [9.773, 7.464, 6.497], [3.448, 8.718, 5.452], [9.188, 4.302, 8.626], [4.502, 0.413, 14.021], [3.411, 1.947, 7.111], [9.018, 5.522, 12.954], [0.634, 7.739, 5.607], [1.415, 3.222, 11.016], [2.069, 1.305, 7.77], [0.882, 8.633, 13.548], [1.966, 4.704, 10.619], [8.005, 7.627, 11.359], [6.414, 2.708, 14.481], [7.856, 2.982, 10.553], [2.666, 6.396, 6.404], [0.243, 10.16, 8.994], [8.567, 8.313, 9.987], [2.369, 2.145, 10.28], [7.817, 2.371, 15.205], [9.349, 5.873, 6.424], [6.142, 9.828, 10.084], [0.022, 7.925, 12.432], [0.443, 8.174, 10.825], [8.902, 1.745, 8.492], [6.047, 4.1, 15.206], [9.834, 4.478, 7.138], [4.166, 6.15, 10.896], [8.031, 2.705, 12.136], [10.443, 2.922, 10.458], [1.863, 9.152, 7.293], [10.144, 7.732, 8.073], [6.03, 9.548, 5.582], [9.42, 3.087, 6.332], [0.948, 4.583, 7.286], [9.185, 1.55, 6.892], [3.348, 5.159, 8.47], [5.066, 7.441, 10.645], [7.209, 9.273, 7.918], [2.166, 7.961, 6.178], [8.786, 1.394, 12.588], [10.121, 8.64, 9.463], [9.068, 3.887, 12.791], [1.078, 0.036, 7.654], [4.611, 9.432, 7.761], [5.838, 8.989, 8.716], [5.655, 7.423, 9.104], [9.846, 0.526, 15.864], [2.433, 6.306, 19.108], [1.7, 4.346, 24.495], [2.705, 4.285, 20.743], [10.165, 6.047, 18.801], [4.138, 0.836, 24.545], [1.41, 0.883, 18.923], [4.556, 4.502, 17.735], [1.735, 2.599, 22.538], [10.199, 0.804, 20.958], [1.698, 0.845, 24.492], [6.951, 7.84, 24.496], [2.586, 0.982, 20.594], [5.576, 4.34, 23.022], [0.328, 4.342, 23.02], [8.244, 6.089, 24.12], [2.574, 2.661, 18.71], [9.152, 2.644, 20.581], [4.997, 0.606, 17.412], [3.813, 5.995, 20.521], [8.005, 4.381, 20.163], [4.141, 4.338, 24.546], [5.576, 0.838, 23.023], [9.389, 0.841, 24.548], [3.787, 7.823, 21.262], [1.737, 9.59, 22.538], [10.432, 4.325, 20.937], [9.392, 4.34, 24.545], [7.262, 5.992, 17.514], [5.235, 8.166, 16.915], [9.707, 2.593, 22.73], [5.03, 9.261, 19.282], [10.35, 2.443, 18.896], [8.242, 9.588, 24.121], [9.712, 9.594, 22.732], [4.459, 2.588, 22.732], [9.055, 9.612, 20.161], [2.23, 0.625, 17.118], [6.986, 6.091, 22.536], [9.71, 6.091, 22.726], [10.386, 7.972, 20.798], [6.149, 4.448, 18.873], [7.537, 9.638, 18.535], [7.915, 4.559, 16.125], [8.241, 2.59, 24.122], [4.461, 9.587, 22.73], [6.987, 9.585, 22.539], [6.951, 4.342, 24.492], [1.7, 7.839, 24.489], [6.08, 0.552, 19.094], [1.737, 6.087, 22.533], [3.747, 9.458, 17.225], [2.903, 3.205, 15.027], [4.461, 6.088, 22.729], [0.325, 0.844, 23.022], [5.127, 0.731, 20.938], [7.96, 7.707, 20.043], [2.015, 8.358, 16.728], [3.639, 9.696, 20.73], [3.816, 2.658, 20.506], [9.392, 7.838, 24.542], [7.952, 1.259, 19.703], [0.328, 7.84, 23.017], [5.579, 7.838, 23.022], [2.992, 6.088, 24.118], [2.991, 2.59, 24.121], [4.141, 7.838, 24.546], [9.105, 6.103, 20.454], [2.992, 9.587, 24.12], [6.984, 2.589, 22.539], [6.948, 0.839, 24.492], [6.51, 7.747, 18.381], [5.332, 6.873, 14.377], [9.847, 2.132, 14.323], [2.478, 9.466, 19.088], [3.729, 9.957, 15.07], [8.857, 1.699, 17.322], [8.234, 6.021, 11.602], [9.721, 3.658, 16.186], [1.229, 4.412, 19.148], [1.16, 9.901, 15.335], [7.36, 3.306, 17.661], [5.206, 4.32, 20.882], [1.012, 7.859, 18.667], [3.554, 1.396, 13.143], [1.302, 1.242, 14.242], [10.32, 9.904, 18.697], [1.469, 5.75, 15.28], [4.004, 2.6, 16.909], [5.301, 2.486, 19.132]]}, "structure_after_r2SCAN": {"cell_angstrom": [10.5, 10.5, 30.0], "elements": "O O O Si O Si Si Si O O O O O O Si O Si Si O O O O O O Si O Si O O Si Si Si O Si O O O Si Si O O O O O O O O Si O O O Si O Si O O O O O O Si O Si O Si O Si O Si O Si O O O O O O O Hf O O O O O O Hf Hf Hf O Hf O Hf O O Hf O O O O O O O O O O Hf O O Hf O O O O Hf O Hf Hf O O O O Hf O Hf O O Hf O O O Hf Hf O O Hf Hf Hf Hf O Hf Hf O O Hf Cs Dy O O Dy O O Dy Dy O O Dy O O O Cs Dy O", "tags": "101000111111111001111000110001010101111100111011101011100000001001110000112112112122122211111222121211211222112211112222212112211111212222212221111111111111111111", "positions_angstrom": [[5.348, 1.449, 14.841], [4.009, 0.845, 6.049], [4.418, 3.68, 10.408], [4.506, 9.771, 6.164], [3.148, 3.468, 6.516], [2.521, 4.906, 7.112], [3.465, 4.945, 10.069], [9.087, 2.972, 9.525], [5.389, 10.11, 12.834], [6.376, 7.66, 11.59], [1.504, 3.121, 12.632], [10.446, 6.185, 12.706], [6.492, 2.817, 12.787], [5.564, 6.351, 19.405], [2.355, 2.237, 13.761], [4.399, 2.02, 8.409], [7.486, 9.611, 6.355], [3.956, 2.192, 9.961], [8.335, 5.695, 14.337], [4.562, 1.028, 10.83], [8.922, 8.269, 12.508], [7.993, 0.663, 6.214], [10.472, 0.589, 6.598], [8.596, 8.468, 5.941], [5.052, 10.082, 11.24], [4.12, 8.74, 10.989], [9.773, 7.464, 6.497], [3.448, 8.718, 5.452], [9.188, 4.302, 8.626], [4.476, 0.37, 13.966], [3.411, 1.947, 7.111], [8.967, 5.47, 12.868], [0.634, 7.739, 5.607], [1.394, 3.216, 11.0], [2.069, 1.305, 7.77], [0.92, 8.5, 13.502], [1.96, 4.7, 10.626], [7.998, 7.622, 11.334], [6.365, 2.649, 14.404], [7.795, 2.997, 10.486], [2.666, 6.396, 6.404], [0.243, 10.16, 8.994], [8.56, 8.34, 9.981], [2.36, 2.149, 10.267], [7.784, 2.304, 15.076], [9.349, 5.873, 6.424], [6.152, 9.836, 10.071], [0.029, 7.837, 12.386], [0.444, 8.121, 10.788], [8.902, 1.745, 8.492], [5.994, 4.028, 15.146], [9.834, 4.478, 7.138], [4.154, 6.155, 10.892], [7.948, 2.666, 12.058], [10.421, 2.922, 10.446], [1.863, 9.152, 7.293], [10.144, 7.732, 8.073], [6.03, 9.548, 5.582], [9.42, 3.087, 6.332], [0.948, 4.583, 7.286], [9.185, 1.55, 6.892], [3.348, 5.159, 8.47], [5.063, 7.44, 10.639], [7.209, 9.273, 7.918], [2.166, 7.961, 6.178], [8.702, 1.342, 12.462], [10.116, 8.641, 9.457], [8.988, 3.837, 12.714], [1.078, 0.036, 7.654], [4.611, 9.432, 7.761], [5.838, 8.989, 8.716], [5.655, 7.423, 9.104], [9.769, 0.443, 15.691], [2.457, 6.211, 18.958], [1.756, 4.24, 24.332], [2.734, 4.178, 20.586], [10.198, 5.927, 18.637], [4.195, 0.731, 24.382], [1.418, 0.774, 18.82], [4.522, 4.432, 17.721], [1.791, 2.493, 22.375], [10.28, 0.698, 20.776], [1.755, 0.74, 24.328], [7.008, 7.734, 24.333], [2.629, 0.872, 20.469], [5.633, 4.234, 22.859], [0.384, 4.237, 22.856], [8.301, 5.983, 23.956], [2.603, 2.528, 18.583], [9.191, 2.552, 20.439], [4.956, 0.493, 17.325], [3.834, 5.894, 20.362], [8.051, 4.278, 20.016], [4.198, 4.233, 24.383], [5.632, 0.732, 22.86], [9.446, 0.736, 24.384], [3.755, 7.708, 21.121], [1.793, 9.485, 22.374], [10.48, 4.226, 20.773], [9.448, 4.235, 24.382], [7.274, 5.901, 17.393], [5.219, 8.06, 16.794], [9.764, 2.488, 22.566], [5.098, 9.138, 19.191], [10.373, 2.35, 18.744], [8.299, 9.483, 23.958], [9.769, 9.488, 22.569], [4.516, 2.483, 22.569], [9.07, 9.53, 19.965], [2.177, 0.506, 16.991], [7.043, 5.985, 22.373], [9.767, 5.985, 22.563], [10.427, 7.86, 20.64], [6.173, 4.36, 18.771], [7.555, 9.553, 18.349], [7.901, 4.481, 16.016], [8.298, 2.485, 23.959], [4.518, 9.482, 22.566], [7.044, 9.479, 22.375], [7.007, 4.237, 24.329], [1.757, 7.734, 24.326], [6.103, 0.445, 18.959], [1.794, 5.982, 22.37], [3.727, 9.349, 17.086], [2.835, 3.104, 15.011], [4.518, 5.983, 22.566], [0.382, 0.738, 22.859], [5.168, 0.634, 20.795], [8.021, 7.62, 19.854], [2.016, 8.246, 16.593], [3.669, 9.58, 20.59], [3.848, 2.551, 20.365], [9.449, 7.733, 24.379], [8.002, 1.134, 19.579], [0.384, 7.734, 22.854], [5.636, 7.732, 22.859], [3.048, 5.982, 23.955], [3.048, 2.484, 23.958], [4.198, 7.732, 24.383], [9.161, 6.011, 20.296], [3.049, 9.481, 23.957], [7.041, 2.483, 22.376], [7.004, 0.734, 24.329], [6.518, 7.664, 18.251], [5.196, 6.744, 14.298], [9.813, 2.045, 14.183], [2.501, 9.359, 18.955], [3.699, 9.886, 14.974], [8.872, 1.63, 17.198], [8.198, 6.004, 11.522], [9.699, 3.556, 16.053], [1.281, 4.304, 18.983], [1.092, 9.821, 15.272], [7.346, 3.206, 17.52], [5.239, 4.214, 20.741], [1.03, 7.744, 18.524], [3.539, 1.37, 13.095], [1.27, 1.124, 14.122], [10.335, 9.795, 18.511], [1.437, 5.674, 15.191], [4.044, 2.522, 16.831], [5.347, 2.383, 18.994]]}, "notes_on_the_results": {"known_limit": "Where our DFT code holds a lanthanide's 4f shell in the core, it uses pslibrary's PAW files with an added f projector. That projector was set by agreement with VASP, so a repeat in VASP isn't wholly independent. "}, "run_times": ["melt and quench of 2 cells with the learned potential PET-MAD, 64 runs (162 atoms): 1,912 to 5,877 s each on 4 vCPUs (AMD EPYC, Intel Xeon).", "r²SCAN relaxation in our DFT code, 126 runs (162 atoms): 134 to 1,678 s each on 16 vCPUs (AMD EPYC, Intel Xeon).", "HSE06 single point in our DFT code, 4 runs (162 atoms): 499 to 772 s each on 16 vCPUs (AMD EPYC)."]}